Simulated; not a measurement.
{"material": "amorphous SiO₂/largely crystalline HfO₂ with an oxide layer of 50% Ag and 50% Ge", "family": "dipole layers between amorphous silica and largely crystalline hafnia", "design": {"dopant": "Ag", "codopant": "Ge", "share": 50}, "added_cations_1e14_per_cm2": {"Ag": 3.63, "Ge": 3.63}, "method": "Learned potentials made this structure. NEP89 quenched the two films, and PET-MAD relaxed them, and then, with every mass set to 25 u, melted the middle of the stack at 5000 K, held it at 3200 K for 4.5 ps, cooled it to 1400 K in 9 ps and then to 100 K, and relaxed it. r²SCAN at 500 eV (PAW, Γ point, dipole correction) then relaxed it for up to 12 steps, towards 0.12 eV/Å. Atoms tagged 0 stayed where the potentials put them, and those tagged 2 moved as one body. The undoped stacks' and crystalline oxides' values were calculated beforehand in the DFT code, with the same PAW files. A threshold shift is the vacuum step of a blank, which is the same stack with a layer of HfO₂, less this stack's.", "check_against_measurements": "This method missed its check: for six elements, differences between mean shifts were 0.32 V off, where 0.25 was allowed and predicting no change gives 0.44. That supports a large change's direction, and not its size. The other quantities are unchecked. No measured shift was compared for Ag. No measured shift was compared for Ge.", "limits": "There is no silicon channel, gate metal or fixed charge, and the layer was put at the interface by hand. The potentials have no explicit long-range electrostatics. PET-MAD's energies favour large dipoles more than r²SCAN's do, so it probably exaggerates differences between layers. The slab's free faces can set its gap. The melt's height is fixed by an assumed volume for each oxide, which the added thickness mostly repeats.", "note": "This is one small glass. Its step scatters from glass to glass by 0.6 to 1.2 V, depending on the layer, so only the mean of many is a prediction. A state's shares are as the DFT code divides it among the atoms, and another division would give other shares.", "zero_of_the_shifts": "The blank only adds HfO₂ to HfO₂, which should shift nothing, yet its vacuum step lies 0.26 ± 0.05 V from that of the stack with no layer, for an unknown cause. So the zero of these shifts is unsure by about that much, and those from the blank were mostly more negative than the measured ones.", "threshold_shift_of_all_cells_V": {"mean": -0.768, "standard_error": 0.079, "cells": 123, "mean_from_the_stack_with_no_layer": -0.512}, "r2SCAN": {"vacuum_step_hafnia_less_silica_eV": -1.847, "slab_gap_eV": 2.463, "highest_filled_state_shares": {"Si": 0.01, "O": 0.37, "Hf": 0.01, "Ag": 0.61, "Ge": 0.0}, "lowest_empty_state_shares": {"Si": 0.01, "O": 0.44, "Hf": 0.09, "Ag": 0.38, "Ge": 0.07}, "threshold_shift_V": 0.068, "largest_force_left_eV_per_angstrom": 0.11, "dopants": {"Ag": {"effective_coordination_number": 2.6, "oxygen_bond_angstrom": 2.251, "share_of_its_oxygens_on_Si": 0.57, "share_of_its_oxygens_on_Hf": 0.29}, "Ge": {"effective_coordination_number": 4.13, "oxygen_bond_angstrom": 1.785, "share_of_its_oxygens_on_Si": 0.2, "share_of_its_oxygens_on_Hf": 0.67}}, "Si_O_Si_bridges": 45, "oxygens_on_one_Si": 6, "O_O_bonds": 0}, "structure_from_the_learned_potentials": {"cell_angstrom": [10.5, 10.5, 29.0], "elements": "Si O O Si O O O O O O O O O O Si O O O O Si O Si O Si O O O Si O O Si O Si Si O O O O O Si O O Si Si Si Si Si O O O O O O Si Si O O O Si Si Si Si O O O O O O Si Si O O O O O Hf O O Hf Hf O O O Hf Hf O Hf O Hf O O Hf O O O O O O O O O O Hf Hf O Hf O Hf Hf Hf O O Hf O O O O O O O O Hf O O O O O O Hf O O Hf O Hf Hf O Hf O Hf Hf Hf O O O Ag Ag Ge O Ag O O O Ge Ge O O O O Ge Ag O O", "tags": "011000001100101101111111010100100110011011101011111001101100001100000110122221121212221222111222221221211121111121112211121121211222111122212122111111111111111111", "positions_angstrom": [[5.218, 5.362, 8.017], [1.236, 8.168, 9.527], [7.944, 3.717, 9.212], [4.324, 3.213, 6.128], [1.137, 1.319, 5.943], [6.629, 0.207, 6.146], [0.399, 10.289, 8.098], [4.559, 6.758, 7.458], [2.258, 2.95, 10.394], [3.355, 1.481, 12.496], [2.836, 3.386, 5.486], [2.194, 7.564, 6.674], [9.314, 8.657, 10.083], [7.838, 1.337, 8.263], [1.522, 3.786, 9.186], [8.674, 6.07, 9.916], [4.456, 1.588, 6.256], [8.592, 1.273, 12.673], [5.31, 7.181, 11.639], [9.939, 1.903, 11.774], [5.193, 5.494, 9.607], [4.222, 10.008, 9.442], [5.941, 0.822, 12.92], [7.051, 1.861, 12.399], [0.028, 6.51, 5.525], [9.834, 0.142, 16.023], [10.154, 7.907, 7.679], [9.427, 7.16, 10.847], [5.563, 3.87, 5.252], [4.366, 4.037, 7.55], [2.379, 1.502, 11.169], [4.326, 9.26, 6.305], [7.028, 4.199, 5.953], [9.152, 4.771, 9.067], [8.851, 7.435, 12.29], [3.38, 8.829, 8.67], [7.637, 2.713, 6.162], [5.291, 9.503, 10.566], [4.667, 4.722, 11.99], [1.472, 2.885, 6.222], [1.904, 5.394, 9.067], [4.192, 9.439, 12.881], [5.379, 8.739, 12.002], [0.607, 7.782, 6.355], [1.638, 6.691, 10.081], [0.201, 0.11, 6.476], [7.687, 7.422, 13.415], [3.018, 6.626, 10.907], [0.883, 1.08, 11.721], [7.016, 10.135, 16.85], [3.091, 0.469, 10.119], [1.792, 2.91, 7.814], [9.182, 0.542, 6.165], [4.491, 5.98, 10.979], [7.988, 2.157, 9.623], [9.522, 5.233, 7.575], [6.857, 1.993, 10.786], [10.102, 3.389, 12.267], [10.381, 8.952, 8.911], [7.81, 1.194, 6.661], [5.103, 0.162, 6.698], [3.623, 8.076, 7.244], [10.451, 3.926, 9.53], [9.372, 1.645, 10.266], [5.194, 0.178, 8.305], [0.514, 9.245, 5.641], [6.644, 5.122, 7.248], [0.252, 3.848, 5.749], [9.777, 5.136, 5.988], [4.385, 0.506, 13.306], [0.386, 6.472, 11.089], [8.309, 4.967, 5.266], [7.237, 2.006, 16.338], [5.387, 8.541, 21.924], [5.388, 5.822, 21.739], [1.89, 7.076, 23.321], [1.889, 5.822, 21.739], [1.955, 4.791, 18.176], [8.928, 6.163, 19.643], [5.385, 1.821, 23.313], [8.94, 10.308, 18.572], [3.635, 0.528, 23.677], [4.671, 0.061, 17.927], [7.136, 9.658, 22.21], [0.137, 4.413, 22.227], [1.884, 3.296, 21.931], [3.536, 8.772, 18.486], [7.133, 2.968, 23.747], [8.884, 1.821, 23.315], [8.886, 3.299, 21.934], [7.428, 1.861, 19.799], [5.374, 1.222, 16.464], [3.641, 7.267, 19.895], [7.136, 8.222, 23.743], [1.88, 0.572, 21.726], [8.89, 5.827, 21.745], [8.883, 0.574, 21.726], [1.888, 8.543, 21.923], [0.175, 4.741, 20.064], [0.134, 2.967, 23.748], [5.385, 0.57, 21.725], [0.318, 9.891, 20.146], [3.636, 4.411, 22.22], [1.851, 0.873, 19.626], [0.06, 1.975, 19.917], [5.35, 6.167, 19.576], [3.638, 8.224, 23.742], [1.887, 6.13, 19.648], [7.438, 3.439, 18.223], [0.245, 3.617, 18.162], [6.888, 4.596, 16.631], [3.614, 9.953, 20.11], [5.387, 7.074, 23.322], [1.873, 7.592, 18.09], [4.823, 5.101, 14.662], [3.708, 4.707, 20.099], [7.133, 0.526, 23.682], [3.64, 5.779, 23.694], [6.743, 9.838, 20.002], [0.119, 4.009, 16.245], [5.366, 7.868, 18.09], [3.637, 9.659, 22.206], [6.981, 4.638, 19.889], [0.146, 7.272, 19.889], [7.138, 5.779, 23.7], [8.944, 7.725, 18.071], [8.888, 8.545, 21.932], [1.846, 10.056, 18.085], [0.2, 8.774, 18.504], [5.387, 3.295, 21.928], [0.145, 5.78, 23.703], [1.883, 1.821, 23.314], [8.986, 4.823, 18.18], [5.374, 0.934, 19.71], [7.186, 8.743, 18.402], [7.14, 7.16, 19.806], [0.138, 9.661, 22.208], [0.132, 0.526, 23.683], [8.89, 7.078, 23.328], [3.525, 3.451, 18.456], [7.136, 4.413, 22.225], [7.071, 5.927, 13.325], [3.634, 2.968, 23.743], [0.141, 8.224, 23.741], [8.836, 9.888, 14.13], [10.335, 3.763, 14.244], [9.03, 1.102, 19.866], [6.715, 8.684, 12.941], [0.919, 1.722, 15.769], [3.585, 1.993, 19.923], [9.105, 2.215, 17.907], [1.872, 2.27, 18.058], [5.844, 4.73, 13.273], [8.474, 0.761, 16.883], [8.3, 7.709, 14.854], [5.526, 2.514, 18.369], [6.743, 3.234, 13.224], [4.304, 0.651, 14.907], [5.211, 4.572, 16.26], [9.11, 5.864, 15.808], [4.632, 5.224, 17.81], [4.261, 3.048, 16.367]]}, "structure_after_r2SCAN": {"cell_angstrom": [10.5, 10.5, 29.0], "elements": "Si O O Si O O O O O O O O O O Si O O O O Si O Si O Si O O O Si O O Si O Si Si O O O O O Si O O Si Si Si Si Si O O O O O O Si Si O O O Si Si Si Si O O O O O O Si Si O O O O O Hf O O Hf Hf O O O Hf Hf O Hf O Hf O O Hf O O O O O O O O O O Hf Hf O Hf O Hf Hf Hf O O Hf O O O O O O O O Hf O O O O O O Hf O O Hf O Hf Hf O Hf O Hf Hf Hf O O O Ag Ag Ge O Ag O O O Ge Ge O O O O Ge Ag O O", "tags": "011000001100101101111111010100100110011011101011111001101100001100000110122221121212221222111222221221211121111121112211121121211222111122212122111111111111111111", "positions_angstrom": [[5.218, 5.362, 8.017], [1.24, 8.173, 9.519], [7.947, 3.724, 9.208], [4.324, 3.213, 6.128], [1.137, 1.319, 5.943], [6.629, 0.207, 6.146], [0.399, 10.289, 8.098], [4.559, 6.758, 7.458], [2.26, 2.967, 10.38], [3.369, 1.506, 12.443], [2.836, 3.386, 5.486], [2.194, 7.564, 6.674], [9.323, 8.662, 10.091], [7.838, 1.337, 8.263], [1.518, 3.797, 9.177], [8.682, 6.078, 9.918], [4.456, 1.588, 6.256], [8.584, 1.322, 12.679], [5.285, 7.207, 11.645], [9.949, 1.913, 11.789], [5.207, 5.507, 9.606], [4.209, 10.02, 9.432], [5.939, 0.872, 12.95], [7.045, 1.905, 12.401], [0.028, 6.51, 5.525], [9.538, 0.311, 16.135], [10.154, 7.907, 7.679], [9.438, 7.163, 10.853], [5.563, 3.87, 5.252], [4.366, 4.037, 7.55], [2.374, 1.515, 11.138], [4.326, 9.26, 6.305], [7.028, 4.199, 5.953], [9.155, 4.777, 9.069], [8.874, 7.419, 12.305], [3.38, 8.829, 8.67], [7.637, 2.713, 6.162], [5.268, 9.534, 10.569], [4.671, 4.735, 11.976], [1.472, 2.885, 6.222], [1.9, 5.403, 9.043], [4.214, 9.468, 12.914], [5.371, 8.765, 11.996], [0.607, 7.782, 6.355], [1.64, 6.694, 10.067], [0.201, 0.11, 6.476], [7.681, 7.455, 13.393], [3.019, 6.627, 10.887], [0.885, 1.076, 11.695], [6.703, 10.353, 16.93], [3.067, 0.478, 10.083], [1.792, 2.91, 7.814], [9.182, 0.542, 6.165], [4.494, 5.995, 10.972], [7.982, 2.165, 9.623], [9.522, 5.233, 7.575], [6.85, 2.007, 10.788], [10.177, 3.377, 12.335], [10.381, 8.952, 8.911], [7.81, 1.194, 6.661], [5.103, 0.162, 6.698], [3.623, 8.076, 7.244], [10.454, 3.94, 9.548], [9.37, 1.681, 10.284], [5.194, 0.178, 8.305], [0.514, 9.245, 5.641], [6.644, 5.122, 7.248], [0.252, 3.848, 5.749], [9.777, 5.136, 5.988], [4.376, 0.551, 13.293], [0.398, 6.48, 11.084], [8.309, 4.967, 5.266], [6.936, 2.206, 16.349], [5.051, 8.792, 21.977], [5.053, 6.073, 21.792], [1.555, 7.328, 23.374], [1.554, 6.074, 21.792], [1.621, 5.015, 18.223], [8.605, 6.405, 19.698], [5.049, 2.072, 23.366], [8.601, 10.52, 18.671], [3.3, 0.779, 23.73], [4.351, 0.274, 17.979], [6.8, 9.91, 22.263], [-0.198, 4.665, 22.28], [1.549, 3.547, 21.984], [3.214, 8.996, 18.545], [6.798, 3.219, 23.8], [8.548, 2.072, 23.368], [8.551, 3.55, 21.987], [7.1, 2.091, 19.871], [5.097, 1.406, 16.506], [3.318, 7.503, 19.952], [6.8, 8.474, 23.796], [1.545, 0.824, 21.779], [8.555, 6.078, 21.799], [8.548, 0.825, 21.78], [1.553, 8.794, 21.976], [-0.134, 4.987, 20.131], [-0.201, 3.219, 23.802], [5.05, 0.821, 21.778], [0.004, 10.132, 20.2], [3.301, 4.662, 22.273], [1.53, 1.104, 19.675], [-0.268, 2.212, 19.972], [5.018, 6.395, 19.608], [3.303, 8.476, 23.795], [1.561, 6.361, 19.696], [7.119, 3.664, 18.283], [-0.082, 3.842, 18.223], [6.59, 4.791, 16.712], [3.272, 10.195, 20.161], [5.052, 7.326, 23.375], [1.544, 7.818, 18.16], [4.73, 5.178, 14.612], [3.384, 4.946, 20.13], [6.798, 0.778, 23.735], [3.305, 6.031, 23.747], [6.394, 10.068, 20.067], [-0.231, 4.185, 16.311], [5.042, 8.082, 18.154], [3.302, 9.91, 22.259], [6.629, 4.872, 19.946], [-0.181, 7.513, 19.954], [6.802, 6.031, 23.753], [8.613, 7.95, 18.146], [8.552, 8.797, 21.985], [1.516, 10.289, 18.132], [-0.131, 9.004, 18.563], [5.052, 3.546, 21.981], [-0.191, 6.032, 23.756], [1.548, 2.072, 23.367], [8.67, 5.02, 18.29], [5.045, 1.175, 19.76], [6.858, 8.963, 18.487], [6.808, 7.391, 19.879], [-0.197, 9.912, 22.261], [-0.203, 0.777, 23.736], [8.554, 7.329, 23.381], [3.203, 3.678, 18.48], [6.801, 4.664, 22.278], [7.042, 5.972, 13.317], [3.299, 3.22, 23.796], [-0.194, 8.475, 23.795], [8.695, 9.978, 14.192], [10.226, 3.769, 14.316], [8.701, 1.336, 19.922], [6.741, 8.721, 12.876], [0.761, 1.765, 15.893], [3.26, 2.237, 19.963], [8.777, 2.416, 17.968], [1.547, 2.489, 18.099], [5.823, 4.772, 13.279], [8.168, 0.98, 16.935], [8.24, 7.783, 14.846], [5.21, 2.737, 18.411], [6.75, 3.291, 13.211], [4.201, 0.768, 14.882], [4.93, 4.75, 16.276], [9.139, 6.014, 15.718], [4.305, 5.448, 17.802], [3.947, 3.242, 16.398]]}, "run_times": ["melt and quench of 2 cells with the learned potential PET-MAD, 64 runs (162 atoms): 2,078 to 6,622 s each on 4 vCPUs (AMD EPYC, Intel Xeon).", "r²SCAN relaxation, 127 runs (162 atoms): 109 to 910 s each on 16 vCPUs (AMD EPYC, Intel Xeon).", "HSE06 single point, 3 runs (162 atoms): 580 to 706 s each on 16 vCPUs (AMD EPYC)."]}